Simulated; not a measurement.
{"formula": "V3RuRh2", "space_group": "Cmmm", "property": "Mössbauer parameters", "of": {"nucleus": "99Ru"}, "method": {"name": "r²SCAN", "program": "dft", "known_error": "In our tests its isomer shifts missed 11 measured ones by 0.06 mm/s on average, of a range of 1.9."}, "notes": ["The parameters are for atoms at rest. Velocities are for the γ ray of 89.4 keV. The coupling is eQVzz, for the excited level's tabulated quadrupole moment Q of +231 mb (Stone, IAEA, INDC(NDS)-0833, 2021).", "The hyperfine field rests on the calculated magnetic order, leaves out its orbital and dipolar parts, which can be as large, and isn't given as a value. In our tests on two oxides, with parallel spins, it was 0.9 and 2.9 times the measured one.", "The isomer shift is against Ru metal, from the density at the nucleus by a straight line that is fitted to the measured shifts of 11 sites. Four of those are complex ions, which we calculated in salts of our own choice. We haven't compared this nucleus's calculated couplings with measured ones.", "The gradients are those of the magnetic state, whose order, uneven filling of the orbitals or slight distortion can give a site a gradient or an asymmetry that the structure's symmetry forbids.", "The remaining notes are on the crystal's structure and ground state.", "r²SCAN can give a metal moments that are too large, or that the real one lacks, and can choose the wrong order."], "caution": "The crystal's structure or ground state is in some doubt; see the notes after the results.", "structure": {"cell": {"a": 3.948, "b": 11.828, "c": 6.974}, "sites": [["V", "4k", 0, 0, 0.2477], ["V", "8n", 0, 0.3317, 0.2446], ["Ru", "4i", 0, 0.1647, 0], ["Rh", "2b", 0.5, 0, 0], ["Rh", "2c", 0.5, 0, 0.5], ["Rh", "4j", 0, 0.1666, 0.5]], "relaxed_in": "r²SCAN", "starting_structure": "a calculated one from the Alexandria database"}, "values": {"sites": {"Ru": {"isomer_shift_mm_per_s": 0.14, "quadrupole_coupling_mm_per_s": 0.4, "Vzz_1e21_V_per_m2": 5.2, "asymmetry": 0.07, "Vzz_axis": "along c", "contact_hyperfine_field_T": null}}}, "ground_state": {"method": "r²SCAN", "program": "dft", "energy_above_hull_meV_per_atom": 72, "magnetic_order": "antiferromagnetic"}, "notes_on_the_results": {"notes": ["At Ru the calculation gives a contact hyperfine field of size 1.0 T.", "By Löwdin's projections, Ru's d orbitals hold 7.37 electrons, and dxy + dx²−y² − (dxz + dyz)/2 − dz² is −0.01, with z along the axis of Vzz. These counts move charge from anions to cations, so they compare only between sites with like neighbours, and to about 0.03 electron. A positive imbalance makes Vzz more positive, but uneven p orbitals, which aren't counted, often outweigh it.", "The remaining notes are on the crystal's structure and ground state.", "A non-collinear magnetic order, of which none was calculated, is likely to be lower.", "In its magnetic order, a distortion strains the crystal by up to 0.2% and shifts atoms by up to 0.08 Å, which is averaged out in the structure that is given."]}, "run_times": {"this_property": ["r²SCAN single point with electric field gradients, 2 runs (24 atoms, spin-polarised): 2.8 min (270 k-points) and 6.0 min (576 k-points) on 16 vCPUs (Intel Xeon).", "r²SCAN single point (24 atoms, 320 k-points, spin-polarised): 6.8 min on 16 vCPUs (Intel Xeon).", "Together these used 4.2 vCPU-hours."]}}